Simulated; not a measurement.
{"formula": "CsNa2CeBr6", "space_group": "R3", "property": "band gap", "method": {"name": "HSE06, without phonons or spin–orbit coupling", "program": "dft", "known_error": "We have no test on such magnets, and in our tests on 44 magnetic insulators of 3d metals HSE06 missed the measured gap by 0.7 eV on average."}, "notes": ["Coordinates of k are in the reciprocal axes of the conventional cell.", "The remaining notes are on the crystal's structure and ground state.", "r²SCAN+U can choose the wrong magnetic order, or give one to a crystal that really has none."], "caution": "The crystal's structure or ground state is in some doubt; see the notes after the results.", "structure": {"cell": {"a": 7.704, "c": 21.013}, "sites": [["Cs", "3a", 0, 0, 0], ["Na", "3a", 0, 0, 0.2121], ["Na", "3a", 0, 0, 0.7297], ["Ce", "3a", 0, 0, 0.5361], ["Br", "9b", -0.0012, 0.3314, 0.1348], ["Br", "9b", 0.1175, 0.7728, 0.2955]], "relaxed_in": "r²SCAN+U (U = 1 eV on Ce)", "starting_structure": "a calculated one from the Alexandria database"}, "values": {"band_gap_eV": 4.83, "gap_type": "direct", "valence_top_at": "zone-boundary point k = (0, 0.5, 1)", "conduction_bottom_at": "zone-boundary point k = (0, 0.5, 1)", "least_direct_gap_eV": 4.83, "sizes_of_the_largest_moments_within_atomic_spheres_μB": {"Ce": 0.99}}, "ground_state": {"method": "r²SCAN+U", "program": "dft", "energy_above_hull_meV_per_atom": 37, "band_gap_eV": 2.14, "magnetic_order": "ferromagnetic", "kind_of_order_is_decided_in_this_method": false}, "notes_on_the_results": {"notes": ["Both edges belong to the majority spin.", "The valence bands are as high at the zone-boundary point k = (0.5, 0, 0.5), to within 0.01 eV.", "The remaining notes are on the crystal's structure and ground state.", "The magnetic order is undecided, since the lowest states are too close to rank with confidence. The spins lie 7.7 Å or more apart and hardly couple, so they would be paramagnetic at all but the lowest temperatures."]}, "run_times": {"this_property": ["HSE06 single point with band energies (10 atoms, 25 k-points, bands at 5 k-points, spin-polarised): 4.3 min on 16 vCPUs (Intel Xeon)."]}}